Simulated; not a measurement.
{"property": "segregation of a dopant, solute or vacancy to a planar fault", "host": "Ag", "host_structure": "fcc", "fault": "intrinsic stacking fault on (1 1 1)", "guest": "La on a site of Ag", "series": ["Guests on sites of Ag at the intrinsic stacking fault on (1 1 1) in fcc Ag"], "definition": "A segregation energy is that of the cell with the guest at a site, less that with it at the reference, 13.1 Å from the fault's middle. A negative one means that the fault binds the guest.", "method": "r²SCAN in VASP 6.6.1, with plane waves and PAW, in a fixed periodic cell of 132 sites, in which the faults lie 26 Å apart and the guest 10.1 Å from its images. The learned potential PET-MAD, which knows no charge, relaxed 15 starts, with the guest or its neighbours pushed off each site. r²SCAN relaxed every atom, from each ideal site, with no shake to break a start's symmetry. It took the PAW files Ag and La, and our own optimiser moved the atoms. Any Bader charges are critic2's, on VASP's grid, and any moments are within the PAW spheres. The plane waves had a cutoff of 350 eV, with Gaussian smearing of 0.2 eV, and energies are taken to zero width. It was relaxed on 4×4×1 k-points, and its energy is on 6×6×2. Each final structure was run with and without spin, on the coarser mesh, and the lower state kept. PBEsol and RPBE repeated the main sites as single points on r²SCAN's structures, at 350 and 350 eV. The structures were scaled by 0.987 for PBEsol and 1.026 for RPBE, which brings the pure host to that functional's own volume. There is no spin–orbit coupling, and no vibration or temperature. Neighbours are listed out to 3.54 Å, or to 1.22 times the nearest one's distance if that is more. The clean fault's and the perfect crystal's values are from smaller cells, with their own meshes and cutoffs.", "known_errors": "No segregation energy has been checked directly. The changes that they imply in an intrinsic fault's energy missed their check against four measured alloys of Cu and Ag, with 5 to 10% of solute: all fell, as measured, but the median error was 75% (8 mJ/m²), and the three of Cu fell too far. Wider or longer cells, or denser k-meshes, moved the energies of ten substitutional solutes in nonmagnetic elemental metals by 0.005 eV (5%) on average, and at most by 0.02. Larger cells weren't tried in compounds. A search with three times the starts and no symmetry changed one of 13 cases drawn at random, none of them an interstitial, by over 0.01 eV. That was Ni in TiN, by 0.06, which can leave its site in several directions. A metal's expansion is an estimate, corrected by the finer mesh's stress and a guessed stiffness, and can differ by 0.05 Å from its relaxed structure's. Any checks and tests that are quoted were made in another program, our DFT code, on like cells. On six nonmagnetic solutes in metals, the two programs' segregation energies differed on average by 0.005 eV (6%) in r²SCAN, and 0.006 (9%) in PBEsol and RPBE.", "segregation_energy_on_the_site_nearest_the_fault's_middle_eV": {"r2SCAN": -0.038, "PBEsol": -0.045, "RPBE": -0.028}, "agreement": "The methods agree on the sign. They span 0.017, or 46% of their mean size.", "sites": [{"height_ang": -1.19, "segregation_energy_eV": {"r2SCAN": -0.038, "PBEsol": -0.045, "RPBE": -0.028}, "r2SCAN": {"without_the_guest": {"stacking": "hexagonal", "neighbours_ang": "9 Ag at 2.905, 3 Ag at 2.912"}, "neighbours_ang": "6 Ag at 3.019, 6 Ag at 3.061", "move_off_the_site_ang": 0.0, "bader_charge_e": 1.4, "segregation_on_the_coarser_mesh_eV": -0.016}}, {"height_ang": -3.57, "segregation_energy_eV": {"r2SCAN": -0.018, "PBEsol": -0.021, "RPBE": -0.013}, "r2SCAN": {"without_the_guest": {"stacking": "cubic", "neighbours_ang": "12 Ag at 2.905"}, "neighbours_ang": "6 Ag at 3.017, 3 Ag at 3.051, 3 Ag at 3.058", "move_off_the_site_ang": 0.01, "bader_charge_e": 1.4, "segregation_on_the_coarser_mesh_eV": -0.01}}, {"height_ang": -5.94, "segregation_energy_eV": {"r2SCAN": 0.004}, "r2SCAN": {"without_the_guest": {"stacking": "cubic", "neighbours_ang": "12 Ag at 2.904"}, "neighbours_ang": "6 Ag at 3.016, 6 Ag at 3.053", "move_off_the_site_ang": 0.0, "bader_charge_e": 1.4, "segregation_on_the_coarser_mesh_eV": 0.011}}, {"height_ang": -10.68, "segregation_energy_eV": {"r2SCAN": 0.0}, "r2SCAN": {"without_the_guest": {"stacking": "cubic", "neighbours_ang": "12 Ag at 2.904"}, "neighbours_ang": "6 Ag at 3.016, 6 Ag at 3.053", "move_off_the_site_ang": 0.0, "bader_charge_e": 1.4, "segregation_on_the_coarser_mesh_eV": 0.002}}, {"height_ang": -13.05, "role": "the reference", "stands_at_eV": 0.0, "r2SCAN": {"without_the_guest": {"stacking": "cubic", "neighbours_ang": "12 Ag at 2.904"}, "neighbours_ang": "6 Ag at 3.016, 6 Ag at 3.052", "move_off_the_site_ang": 0.0, "bader_charge_e": 1.4}}], "change_in_the_fault's_energy_for_each_percent_of_those_sites_mJ_per_m2": {"about": "It's an estimate for dilute guests spread at random, with no segregation. One part sums the energies on the 6 atomic planes of Ag nearest the fault, and is uncertain by about 0.7, from the reference alone. The other is from the clean fault's energies in our DFT code under biaxial strains of ±2%, as each per cent changes the lattice by +0.374%, taken as alike along all axes.", "r2SCAN": -1.4, "its_parts": {"from_the_sites": -2.3, "from_the_lattice": 0.9}}, "relaxation_volume_at_the_reference_from_the_cell's_pressure_r2SCAN_ang3": 19.4, "clean_fault_r2SCAN": {"energy_mJ_per_m2": 19.3, "expansion_along_the_normal_ang": 0.02, "volume_for_each_site_ang3": 17.33}, "perfect_crystal_r2SCAN": {"space_group": "Fm-3m (225)", "unstrained_cell_to_which_the_indices_refer": {"a_ang": 4.106, "b_ang": 4.106, "c_ang": 4.106, "alpha": 90.0, "beta": 90.0, "gamma": 90.0}, "bulk_modulus_at_fixed_shape_and_sites_GPa": 103}, "structures_r2SCAN": {"about": "The atoms are those nearest the guest, in Å from it, with z along the fault's normal.", "cell_ang": [[8.711, -5.029, 0.0], [0.0, 10.058, 0.0], [0.0, 0.0, 26.105]], "at_a_height_of_-1.19_ang": ["La 0.000 0.000 0.000", "Ag 1.547 2.593 -0.002", "Ag 3.019 0.044 -0.002", "Ag -1.472 -2.636 -0.002", "Ag 1.472 -2.636 -0.002", "Ag -3.019 0.044 -0.002", "Ag -1.547 2.593 -0.002", "Ag 1.521 0.878 2.505", "Ag 0.000 -1.757 2.505", "Ag -1.521 0.878 2.505", "Ag 1.516 0.875 -2.513", "Ag 0.000 -1.751 -2.513", "Ag -1.516 0.875 -2.513", "Ag -2.861 -1.652 -2.368", "Ag 2.861 -1.652 -2.368", "Ag 0.000 3.304 -2.368", "Ag -2.863 -1.653 2.375", "Ag 2.863 -1.653 2.375", "Ag 0.000 3.305 2.375", "Ag 0.000 0.000 4.788", "Ag -4.317 -2.493 0.000", "Ag 0.000 4.985 0.000", "Ag 4.317 -2.493 0.000", "Ag 1.450 -4.223 2.406", "Ag -2.933 3.367 2.406", "Ag 1.444 -4.226 -2.407", "Ag -2.938 3.363 -2.407", "Ag -1.456 -0.841 -4.806", "Ag 0.000 1.682 -4.806", "Ag 1.456 -0.841 -4.806"], "at_the_reference": ["La 0.000 0.000 0.000", "Ag 1.508 2.612 0.000", "Ag 3.016 0.000 0.000", "Ag -1.508 -2.612 0.000", "Ag 1.508 -2.612 0.000", "Ag -3.016 0.000 0.000", "Ag -1.508 2.612 0.000", "Ag 1.517 0.876 -2.500", "Ag -1.517 -0.876 2.500", "Ag 1.517 -0.876 2.500", "Ag 0.000 -1.751 -2.500", "Ag 0.000 1.751 2.500", "Ag -1.517 0.876 -2.500", "Ag 2.876 1.661 2.377", "Ag -2.876 -1.661 -2.377", "Ag 0.000 -3.321 2.377", "Ag 2.876 -1.661 -2.377", "Ag -2.876 1.661 2.377", "Ag 0.000 3.321 -2.377", "Ag 0.000 5.029 0.000", "Ag -4.355 2.515 0.000", "Ag -2.927 3.363 -2.401", "Ag 2.927 -3.363 2.401", "Ag 1.449 -4.217 -2.401", "Ag -1.449 4.217 2.401", "Ag 1.456 0.841 4.795", "Ag -1.456 -0.841 -4.795", "Ag 0.000 -1.681 4.795", "Ag 1.456 -0.841 -4.795", "Ag -1.456 0.841 4.795"]}, "run_times": ["r²SCAN relaxation of the perfect crystal, in VASP (1 atoms): 360 s on 16 vCPUs (AMD EPYC).", "r²SCAN relaxation of a fault, with single points of it and of the perfect crystal, in VASP (11 atoms): 1,872 s on 32 vCPUs (AMD EPYC).", "a search of a guest's sites and forms on the learned potential PET-MAD (132 atoms): 55 s on 16 vCPUs (AMD EPYC).", "r²SCAN runs of the wide cell without a guest, in VASP, 2 runs (132 atoms): 5,360 to 11,358 s each on 32 vCPUs (AMD EPYC, Intel Xeon).", "r²SCAN relaxation and single point of a guest at one site, in VASP, 5 runs (132 atoms): 6,185 to 14,718 s each on 32 vCPUs (AMD EPYC).", "PBEsol search for the perfect crystal's volume, in VASP (1 atoms): 79 s on 16 vCPUs (AMD EPYC).", "PBEsol single points on r²SCAN's structures, in VASP, 3 runs (132 atoms): 4,368 to 8,253 s each on 32 vCPUs (AMD EPYC, Intel Xeon).", "RPBE search for the perfect crystal's volume, in VASP (1 atoms): 108 s on 16 vCPUs (AMD EPYC).", "RPBE single points on r²SCAN's structures, in VASP, 3 runs (132 atoms): 7,273 to 13,438 s each on 32 vCPUs (AMD EPYC)."]}